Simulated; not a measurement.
{"formula": "ThMg3Rh4", "space_group": "R-3m", "property": "optical response and colour of a metal", "method": {"name": "r²SCAN", "program": "dft", "known_error": "In our tests on 21 metals, its reflectance near 633 nm missed the measured one by 4 percentage points in the median, but by 19 to 28 in copper, TiN and AuAl₂, and in an earlier test by 38 in VN."}, "notes": ["The spectrum is that of independent particles, without local fields or spin–orbit coupling. The free electrons' damping isn't calculated, but taken as 0.1 eV. The transitions between bands are smeared by 0.1 eV, and their lifetimes, which would smooth peaks and dips, are left out.", "A reflectance is a flat surface's at normal incidence, and the colour is that of its mirror reflection in daylight. They and ε are means over polarisations. The film is free-standing and has that mean ε, and the sunlight is AM1.5G. The sphere is far smaller than the wavelength, and a value for a range is a mean over photon energy. The dip is the lowest clear local minimum from 390 to 750 nm, and its place is only rough.", "The lowest plasmon is taken as the first energy at which ε₁ rises through zero with an ε₂ under 2, or under 5 if that zero is sharp. The strongest peak of energy loss can lie far higher. Over 8 eV ε₁ often grazes zero, so the plasmon can be many eV wide, and another zero could have counted. Its energy hasn't been tested against measurement."], "structure": {"cell": {"a": 4.56, "c": 22.361}, "sites": [["Th", "3a", 0, 0, 0], ["Mg", "3b", 0, 0, 0.5], ["Mg", "6c", 0, 0, 0.2404], ["Rh", "6c", 0, 0, 0.123], ["Rh", "6c", 0, 0, 0.3789]], "relaxed_in": "r²SCAN", "starting_structure": "a calculated one from the Alexandria database"}, "values": {"unscreened_plasma_energy_of_free_electrons_eV": 3.41, "least_unscreened_plasma_energy_over_polarisations_eV": 2.37, "polarisation_of_plasmon_and_onset": "across c", "lowest_plasmon_eV": 14.56, "interband_onset_eV": null, "reflectance_percent": {"450 nm": 57, "550 nm": 57, "633 nm": 54, "650 nm": 54}, "permittivity_at_633_nm": {"ε1": 4.7, "ε2": 24}, "dip_in_reflectance": {"wavelength_nm": 700, "reflectance_percent": 53}, "interband_ε2": {"0.5 eV": 29, "0.75 eV": 24, "1 eV": 38, "1.25 eV": 37, "1.5 eV": 27, "2 eV": 24, "3 eV": 15, "5 eV": 7.7}, "colour_CIELAB": {"L*": 80, "a*": -2, "b*": -1, "C*": 2}, "sunlight_absorbed_by_an_opaque_piece_percent": 43, "daylight_through_a_10_nm_film_percent": 18, "width_of_hyperbolic_range_eV": 0.0, "absorption_of_a_small_sphere_in_water_um2_per_um3": {"400 to 700 nm": 13, "700 to 1350 nm": 4.5}, "mean_interband_ε2_from_800_to_2500_nm": 31}, "ground_state": {"method": "r²SCAN", "program": "dft", "energy_above_hull_meV_per_atom": 0, "magnetic_order": "none"}, "notes_on_the_results": {"notes": ["The free electrons' plasma energy is 3.41 eV (3.8 across c and 2.4 along c). The plasmon is given for light polarised across c, where the crystal conducts best. That polarisation's ε₁ first rises through zero at 0.75 eV, but with an ε₂ of 26 that is too damped to count as a plasmon. The lowest zero that is sharp, or has little loss, is the plasmon at 14.56 eV.", "Up to 8 eV, the mean ε₂ of the transitions between bands has a local peak of 42 at 1.1 eV. For light polarised across c, the ε₂ of the transitions between bands is already over 1 at 0.3 eV, the lowest energy that is looked at, so no onset is given. A clear window, in which it stays under 1 just above the plasmon, is looked for only where the plasmon lies under 5 eV.", "The absorption of a small sphere of it in water has no strong, clear peak between 0.5 and 5 eV, but rises to 66 μm² per μm³ by 5 eV. The sphere's plasmon needs ε₁ near −3.5 and a small ε₂.", "From 0.39 eV to 0.74 eV, ε₁ is negative for one polarisation and positive for another, and that is the widest of several such stretches. But to count as hyperbolic it has to be larger in size than ε₂ in both, and no such range is 0.05 eV wide. Within that stretch it comes nearest at 0.56 eV, where ε is −28 + 34i across c and 21 + 26i along c."]}, "run_times": {"this_property": ["r²SCAN single point with independent-particle optics (8 atoms, 500 k-points, 129 bands, k·p interpolation between the k-points): 1.9 min on 4 vCPUs (Intel Xeon)."]}}